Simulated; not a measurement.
{"formula": "K2Pt(SH)6", "space_group": "P-3", "property": "refractive index and optical absorption", "method": {"name": "r²SCAN+rVV10 by independent particles, moved to HSE06's gap, without excitons, local fields, phonons or spin–orbit coupling", "program": "dft", "known_error": "In our tests on 54 crystals with direct gaps over 1.2 eV, it missed the refractive index measured below the gap by 3% on average, while Abbe numbers were about a quarter too high, and absorption near the edge was often only half the measured."}, "notes": ["Local fields would lower the index and the absorption most for light polarised perpendicular to its layers. In our tests on four layered semiconductors, that index less the one within the layers was 0.2 to 0.6 too high, so a large birefringence may be half the real one, and a small one many times too small or of the wrong sign. If p, d or f levels of Pt form a band edge, spin–orbit coupling mixes them, which can brighten a weak or forbidden transition, though not one that parity forbids.", "The onsets share the error of HSE06's gap. In our tests on nine compounds of Pd, Pt or Ir without moments, none an oxide, fluoride or chloride, HSE06 missed the measured gap by 0.3 eV on average, either way.", "The remaining notes are on the crystal's structure and ground state.", "The gap in r²SCAN+rVV10 is typically 20 to 30% too narrow, by our tests."], "caution": "The crystal's structure or ground state is in some doubt; see the notes after the results.", "structure": {"cell": {"a": 7.312, "c": 5.954}, "sites": [["K", "2d", "1/3", "2/3", 0.1799], ["Pt", "1a", 0, 0, 0], ["H", "6g", 0.0815, 0.2846, 0.6132], ["S", "6g", 0.0986, 0.7874, 0.7858]], "relaxed_in": "r²SCAN+rVV10", "starting_structure": "a calculated one, made by putting other elements into a structure from the Materials Project or the Crystallography Open Database and relaxing it with the learned potential PET-OMat"}, "values": {"refractive_index_at_long_wavelengths": 2.07, "electronic_permittivity": 4.3, "refractive_index_at_589_nm": 2.19, "refractive_index_at_589_nm_by_polarisation": {"across c": 2.17, "along c": 2.21}, "birefringence_at_long_wavelengths": 0.049, "birefringence_at_589_nm": 0.038, "abbe_number": 11, "onset_of_direct_absorption_at_1_per_μm_eV": 3.18, "onset_above_band_gap_eV": 0.11, "onset_of_direct_absorption_at_10_per_μm_eV": 3.4, "direct_absorption_at_589_nm_per_μm": 0, "efficiency_of_an_ideal_solar_cell_0.5_μm_thick_by_direct_absorption_percent": 2.8}, "ground_state": {"method": "r²SCAN+rVV10", "program": "dft", "energy_above_hull_meV_per_atom": 9, "magnetic_order": "none"}, "notes_on_the_results": {"notes": ["Every transition is moved up by 0.88 eV, which makes the least direct gap 3.14 eV, as in HSE06. The band gap in HSE06 is 3.06 eV, and without phonons nothing is absorbed between the two.", "The transition across r²SCAN+rVV10's least direct gap, at L, is forbidden or nearly so: its Kane energy 2|p|²/m is under 0.01 eV. The first transition at that point whose mean Kane energy is 1 eV or more lies 1.51 eV higher.", "The polarisations' onsets lie close together: their spread, from where one reaches 1 per μm to where all do, is 0.07 eV.", "Up to 10 eV, the mean ε₂, smoothed by 0.1 eV, has peaks of 4.1 at 4.0 eV, 6.0 at 5.4 eV and 3.7 at 8.0 eV.", "Sunlight (AM1.5G) offers 1.5 mA/cm² above the band gap of 3.06 eV, of which a film 500 nm thick on a mirror, with no reflection at its front, absorbs 1.1 by direct transitions. With only the radiative loss of a perfect absorber with that gap, a film's efficiency would be 2.8%.", "The remaining notes are on the crystal's structure and ground state.", "The crystal's relaxation moved far from the starting structure."]}, "run_times": {"this_property": ["HSE06 single point with band energies (15 atoms, 4×4×4 k-mesh, bands at 2 k-points): 18 s on 16 vCPUs (AMD EPYC).", "r²SCAN+rVV10 single point with independent-particle optics (15 atoms, 80 k-points, 99 bands, k·p interpolation between the k-points): 57 s on 4 vCPUs (Intel Xeon).", "r²SCAN+rVV10 single point with independent-particle optics (15 atoms, 80 k-points, 1 k-point for the optics, 29 empty bands): 25 s on 4 vCPUs (Intel Xeon).", "Together these used 10 vCPU-minutes."]}}